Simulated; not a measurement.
{"formula": "Ti2TaPd8", "space_group": "C2/m", "property": "electric field gradients and quadrupole couplings", "method": {"name": "r²SCAN", "program": "our DFT code", "known_error": "In our tests on 74 crystals, 83 quadrupole couplings of various elements lay typically 10% from the measured ones, and within 25% four times in five, though small ones can be far off."}, "notes": ["The gradients are for atoms at rest. Vzz is the tensor's principal value of largest size. A coupling is the size of eQVzz/h, for the isotope's tabulated quadrupole moment Q (Stone, IAEA, INDC(NDS)-0833, 2021). A site's number counts its element's sites in the structure's order.", "Spin–orbit coupling is left out, which can move the gradients at and beside Ta. In our tests it moved some heavy elements' by next to nothing, and Bi's in Bi₂Se₃ by over half."], "caution": "Some of these results are doubtful; see the notes after them.", "values": {"sites": {"Ti": {"Vzz_1e21_V_per_m2": -0.28, "asymmetry": 0.77, "Vzz_axis": "along c", "isotope": "49Ti", "quadrupole_coupling_size_MHz": 1.69, "highest_NQR_line_MHz": 0.34}, "Ta": {"Vzz_1e21_V_per_m2": -7.29, "asymmetry": 0.84, "isotope": "181Ta", "quadrupole_coupling_size_MHz": 558, "highest_NQR_line_MHz": 111}, "Pd1": {"Vzz_1e21_V_per_m2": 4.13, "asymmetry": 0.81, "isotope": "105Pd", "quadrupole_coupling_size_MHz": 65.9, "highest_NQR_line_MHz": 18.0}, "Pd2": {"Vzz_1e21_V_per_m2": 2.4, "asymmetry": 0.25, "isotope": "105Pd", "quadrupole_coupling_size_MHz": 38.3, "highest_NQR_line_MHz": 11.4}, "Pd3": {"Vzz_1e21_V_per_m2": -10.8, "asymmetry": 0.51, "isotope": "105Pd", "quadrupole_coupling_size_MHz": 173, "highest_NQR_line_MHz": 49.5}, "Pd4": {"Vzz_1e21_V_per_m2": -4.0, "asymmetry": 0.4, "isotope": "105Pd", "quadrupole_coupling_size_MHz": 63.8, "highest_NQR_line_MHz": 18.6}}}, "structure": {"cell": {"a": 13.968, "b": 3.958, "c": 6.382, "beta": 109.29}, "sites": [["Ti", "4i", 0.2825, 0, 0.3408], ["Ta", "2a", 0, 0, 0], ["Pd", "4i", 0.1051, 0, 0.4522], ["Pd", "4i", 0.1785, 0, 0.9138], ["Pd", "4i", 0.3555, 0, 0.8051], ["Pd", "4i", 0.4603, 0, 0.2677]], "relaxed_in": "r²SCAN", "starting_structure": "a calculated one from the Alexandria database"}, "ground_state": {"method": "r²SCAN", "program": "our DFT code", "energy_above_hull_meV_per_atom": 54, "magnetic_order": "none"}, "notes_on_the_results": {"notes": ["The gradient at Pd1, Pd2, Pd3 and Pd4 is what is left of large parts that cancel. In our repeats of gradients over 0.3 × 10²¹ V/m² that passed our other checks, our DFT code's and VASP's sizes differed by over a quarter at 3 of 36 sites of Pd and 12 of 55 of Pt.", "At Ta, Pd1, Pd2, Pd3 and Pd4, a coarser mesh of k-points may change the gradient by up to a quarter, or by 0.04 × 10²¹ V/m² where it is small.", "Where the asymmetry is near 1, Vzz's sign and axis say little."]}, "run_times": {"this_property": ["Our DFT code, r²SCAN single point with electric field gradients, 2 runs (11 atoms): 13 s (600 k-points) and 39 s (1,250 k-points) on 16 vCPUs."]}}